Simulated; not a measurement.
{"formula": "Rb3AcNp2O9", "space_group": "P-3m1", "property": "relaxed structure and formation energy", "method": {"name": "r²SCAN", "program": "dft", "known_error": "On compounds of Pa to Cm in our tests, with or without rVV10, it missed over 50 measured formation enthalpies by 0.07 to 0.08 eV per atom and 147 volumes by 2.2% on average."}, "notes": ["A learned potential took the relaxation's first steps, and DFT finished it. No distortion of lower symmetry was looked for, except any that an order of spins or orbitals brings, so the crystal may be unstable against one.", "The values with spin–orbit coupling rest on a further run, with no atom moved and the spins started along c. All the others leave it out. With Pa to Cm we haven't tested the coupling's effect on the formation energy against measurement, and it can differ much between functionals and between programs.", "The hull is built from a list of measured and predicted phases of these elements, in the same method. Most of those were relaxed by a learned potential and then loosely by DFT, which in a few left the potential's cell as it was.", "In our tests the cohesive energies of Th to Cm missed by up to 1 eV per atom.", "A label such as Rb1 counts that element's sites, in the structure's order.", "The formation energy is relative to bcc Rb, fcc Ac, α-Np and O₂ molecules.", "Our list of phases has no other structure of this formula, so none was compared.", "A partly filled 5f shell has several states in r²SCAN, and a calculation can end in one that is up to 0.1 eV per atom above the lowest, with another gap and another ranking of the magnetic orders.", "The moments on neptunium are the spins alone, without the orbital moment, which opposes the spin and is usually as large or larger. The real moments on neptunium, and their order, may be quite different, or they may vanish.", "Actinium and neptunium have no stable isotopes, so this crystal is radioactive.", "With spin–orbit coupling a gap in r²SCAN is usually too narrow, so it needn't be nearer the real one than the gap without.", "r²SCAN can choose the wrong magnetic order, or give one to a crystal that really has none."], "structure": {"cell": {"a": 6.239, "c": 7.691}, "sites": [["Rb", "1a", 0, 0, 0], ["Rb", "2d", "1/3", "2/3", 0.3314], ["Ac", "1b", 0, 0, 0.5], ["Np", "2d", "1/3", "2/3", 0.8446], ["O", "3e", 0.5, 0, 0], ["O", "6i", 0.1824, 0.8176, 0.6926]], "relaxed_in": "r²SCAN", "before_relaxation": {"source": "a calculated one from the Alexandria database", "space_group": "P-3m1", "cell": {"a": 6.29, "c": 7.748}, "sites": [["Rb", "1a", 0, 0, 0], ["Rb", "2d", "1/3", "2/3", 0.3306], ["Ac", "1b", 0, 0, 0.5], ["Np", "2d", "1/3", "2/3", 0.8441], ["O", "3e", 0.5, 0, 0], ["O", "6i", 0.1823, 0.8177, 0.6919]]}}, "values": {"formation_energy_eV_per_atom": -2.919, "energy_above_hull_meV_per_atom": 23, "cohesive_energy_eV_per_atom": 5.59, "band_gap_eV": 2.03, "gap_is_direct": true, "least_direct_gap_eV": 2.03, "density_g_per_cm3": 7.05, "volume_Å3_per_atom": 17.29, "magnetic_order": "antiferromagnetic", "kind_of_order_is_decided_in_this_method": true, "net_moment_μB_per_formula_unit": 0.0, "formation_energy_with_spin_orbit_eV_per_atom": -2.952, "band_gap_with_spin_orbit_eV": 1.73, "dimensions_of_bonding": 3, "is_polar": false, "nearest_neighbours_Å": {"Np–O": 2.01, "Ac–O": 2.47, "Rb–O": 3.08}, "neighbours": {"Rb1": "12 O (6 at 3.08 and 6 at 3.12 Å) [RbO₁₂ cuboctahedron]", "Rb2": "12 O (3 at 3.12, 6 at 3.13 and 3 at 3.22 Å) [RbO₁₂ cuboctahedron]", "Ac": "6 O at 2.47 Å [AcO₆ octahedron]", "Np": "6 O (3 at 2.01 and 3 at 2.16 Å) [NpO₆ octahedron]", "O1": "2 Np at 2.16 Å (180° apart) and 4 Rb at 3.12 Å", "O2": "1 Np at 2.01 Å, 1 Ac at 2.47 Å and 4 Rb (1 at 3.08, 2 at 3.13 and 1 at 3.22 Å)"}, "shortest_distances_of_other_pairs_Å": {"Rb–Np": 3.74, "Rb–Ac": 3.83}, "lowest_mixture_of_other_formulas": [{"formula": "Rb2NpO4", "space_group": "I4/mmm", "share_of_atoms": 0.544, "formation_energy_eV_per_atom": -2.708, "structure_is_from": "the Materials Project"}, {"formula": "Rb2Np2O7", "space_group": "Imma", "share_of_atoms": 0.244, "formation_energy_eV_per_atom": -2.879, "structure_is_by_analogy": true}, {"formula": "Ac6NpO12", "space_group": "R-3", "share_of_atoms": 0.211, "formation_energy_eV_per_atom": -3.617, "structure_is_from": "Alexandria"}], "energy_above_that_mixture_meV_per_atom": 23}, "notes_on_the_results": {"notes": ["Through its 6 O, Ac shares corners with 6 Np. Through its 6 O, Np shares corners with 3 Ac and 3 Np (Np–O–Np 180°). That count leaves out Rb.", "The band gap is direct, at Γ. The valence bands are as high at K, to within 0.01 eV. r²SCAN puts the filled 5f levels of neptunium too high and the empty ones too low, so the real gap may be much wider than r²SCAN's, as it was by 1.5 to 2 eV in our tests of three dioxides."]}, "run_times": {"relaxation_and_ground_state": ["The learned potential PET-OMat, first guess at the structure, which DFT may not use (15 atoms): 8 s on 4 vCPUs (AMD EPYC).", "r²SCAN single point, 7 runs (15 atoms): from 8 s (36 k-points, light settings) to 75 s (144 k-points, spin-polarised) on 4 vCPUs, summing to 3.0 min.", "r²SCAN single point, 14 runs (spin-polarised): from 6 s (30 atoms, 32 k-points, light settings) to 57 s (30 atoms, 18 k-points, light settings) on 16 vCPUs, summing to 6.2 min.", "r²SCAN relaxation (15 atoms, 36 k-points, spin-polarised, 6 steps): 34 s on 16 vCPUs (Intel Xeon).", "r²SCAN single point with band energies, 2 runs (15 atoms, 144 k-points, spin-polarised): 26 s (bands at 39 k-points) and 45 s (bands at 11 k-points) on 16 vCPUs.", "r²SCAN single point with band energies (15 atoms, 36 k-points, bands at 8 k-points, spin-polarised): 39 s on 4 vCPUs (Intel Xeon).", "r²SCAN+SOC single point with band energies, 2 runs (15 atoms, 36 k-points): 41 s (bands at 8 k-points) and 4.3 min (with a search for the band edges over many further k-points) on 16 vCPUs.", "Together these used 3.7 vCPU-hours."]}}